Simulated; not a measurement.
{"formula": "Zr2VSi2", "space_group": "P4/mbm", "property": "relaxed structure and formation energy", "method": {"name": "r²SCAN", "program": "dft", "known_error": "On magnetic metals in our tests, it missed measured formation enthalpies by 0.08 eV per atom and volumes by 2% on average. Its competing phases and elements may have used any of our builds. Put on one zero, their energies agreed within 0.13 meV per atom in nine of ten, but about one magnetic run in fifty ended in another state."}, "notes": ["A learned potential took the relaxation's first steps, and DFT finished it. No distortion of lower symmetry was looked for, except any that an order of spins or orbitals brings, so the crystal may be unstable against one.", "The hull is built from a list of measured and predicted phases of these elements, in the same method. Most of those were relaxed by a learned potential and then loosely by DFT, which in a few left the potential's cell as it was.", "In our tests the cohesive energies of 22 transition metals missed by 0.4 eV per atom on average, and a compound carries its elements' errors in proportion.", "The states at the Fermi level are averaged over about 0.1 eV.", "The formation energy is relative to ω-Zr (lower in r²SCAN than its usual form), bcc V and diamond Si.", "Our list of phases has no other structure of this formula, so none was compared.", "r²SCAN can give a metal moments that are too large, or that the real one lacks, and can choose the wrong order."], "values": {"formation_energy_eV_per_atom": -0.821, "energy_above_hull_meV_per_atom": 57, "cohesive_energy_eV_per_atom": 5.9, "band_gap_eV": 0.0, "states_at_fermi_level_per_eV_per_atom": 0.55, "unenhanced_sommerfeld_coefficient_mJ_per_K2_per_mol_of_atoms": 1.31, "density_g_per_cm3": 5.62, "volume_Å3_per_atom": 17.11, "magnetic_order": "antiferromagnetic", "kind_of_order_is_decided_in_this_method": true, "net_moment_μB_per_formula_unit": 0.0, "dimensions_of_bonding": 3, "is_polar": false, "nearest_neighbours_Å": {"Si–Si": 2.43, "V–Si": 2.63, "Zr–Si": 2.67}, "neighbours": {"Zr": "6 Si (2 at 2.67 and 4 at 2.80 Å), 4 V at 3.12 Å and 5 Zr (1 at 3.30 and 4 at 3.50 Å)", "V": "4 Si at 2.63 Å and 8 Zr at 3.12 Å [distorted cuboctahedron]", "Si": "1 Si at 2.43 Å, 2 V at 2.63 Å and 6 Zr (2 at 2.67 and 4 at 2.80 Å)"}, "shortest_distances_of_other_pairs_Å": {"V–V": 3.82}, "lowest_mixture_of_other_formulas": [{"formula": "ZrVSi", "space_group": "P4/nmm", "share_of_atoms": 0.6, "formation_energy_eV_per_atom": -0.81, "structure_is_from": "the Materials Project"}, {"formula": "ZrSi", "space_group": "Cmcm", "share_of_atoms": 0.4, "formation_energy_eV_per_atom": -0.98, "structure_is_from": "the Materials Project"}], "energy_above_that_mixture_meV_per_atom": 57}, "structure": {"cell": {"a": 6.696, "c": 3.817}, "sites": [["Zr", "4g", 0.1742, 0.6742, 0], ["V", "2b", 0, 0, 0.5], ["Si", "4h", 0.372, 0.872, 0.5]], "relaxed_in": "r²SCAN", "before_relaxation": {"source": "a calculated one from the Alexandria database", "space_group": "P4/mbm", "cell": {"a": 6.69, "c": 3.816}, "sites": [["Zr", "4g", 0.175, 0.675, 0], ["V", "2b", 0, 0, 0.5], ["Si", "4h", 0.3718, 0.8718, 0.5]]}}, "run_times": {"relaxation_and_ground_state": ["The learned potential PET-OMat, first guess at the structure, which DFT may not use (10 atoms): 7 s on 4 vCPUs (AMD EPYC).", "r²SCAN single point, 7 runs (10 atoms): from 9 s (252 k-points, light settings) to 32 s (504 k-points, spin-polarised) on 4 vCPUs (AMD EPYC), summing to 1.9 min.", "r²SCAN single point, 8 runs (20 atoms, spin-polarised): from 12 s (128 k-points, light settings) to 29 s (256 k-points) on 16 vCPUs (AMD EPYC), summing to 2.2 min.", "r²SCAN relaxation, 2 runs (spin-polarised): 12 s (10 atoms, 216 k-points, 7 steps) and 29 s (20 atoms, 5×5×5 k-mesh, 5 steps) on 16 vCPUs (AMD EPYC).", "r²SCAN single point with band energies (20 atoms, 256 k-points, bands at 132 k-points, spin-polarised): 55 s on 16 vCPUs (AMD EPYC).", "Together these used 68 vCPU-minutes."]}}